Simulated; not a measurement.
{"formula": "Cu2ZnGeSe2S2", "space_group": "Fmm2", "property": "Bader charges", "method": {"name": "r²SCAN, with Bader's analysis of the density", "program": "our DFT code", "known_error": "In our tests on over 100 crystals, our DFT code's and VASP's mean charges of an element differed by 0.01 e in the median, and by about 0.3 e at most, in perchlorates, where our DFT code's match a calculation with all the electrons."}, "notes": ["A Bader charge is not an oxidation state: in a salt it's usually smaller, and in an alloy it also counts how the atoms share the space.", "Our own script averages the atoms' charges, and gives any maximum of the density on a bond between two like atoms of a non-metal or metalloid to those atoms.", "The remaining notes are on the crystal's structure and ground state.", "r²SCAN puts Cu's and Ag's filled d levels too high, so such a compound's gap is typically 0.6 to 1.1 eV too narrow, and can close."], "structure": {"cell": {"a": 7.619, "b": 7.723, "c": 10.919}, "sites": [["Cu", "8b", 0.25, 0.25, 0], ["Zn", "4a", 0, 0, 0.2289], ["Ge", "4a", 0, 0, 0.7338], ["Se", "8c", 0, 0.2466, 0.8647], ["S", "8d", 0.2404, 0, 0.6087]], "relaxed_in": "r²SCAN", "starting_structure": "a calculated one from the Materials Project"}, "values": {"mean_charges_e": {"Cu": 0.48, "Zn": 0.89, "Ge": 1.16, "Se": -0.67, "S": -0.84}, "mean_basin_volumes_Å3": {"Cu": 14.3, "Zn": 14.0, "Ge": 14.9, "Se": 27.5, "S": 24.1}}, "ground_state": {"method": "r²SCAN", "program": "our DFT code", "energy_above_hull_meV_per_atom": 16, "magnetic_order": "none"}, "notes_on_the_results": {"notes": ["The remaining notes are on the crystal's structure and ground state.", "Another structure of this formula, one from the Materials Project in space group Pmn2_1, lies 9 meV per atom below the crystal."]}, "run_times": {"this_property": ["Our DFT code, r²SCAN single point with Bader charges (8 atoms, 245 k-points): 19 s on 4 vCPUs (AMD EPYC)."]}}